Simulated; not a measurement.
{"reaction": "Mo(CO)5(py) → Mo(CO)5 + pyridine", "what": "Loss of py from pentacarbonyl(pyridine)molybdenum as a neutral molecule, in the gas", "ligands": {"CO": "carbonyl", "py": "pyridine"}, "about": "Each species is calculated as one uncharged molecule in vacuum, in its lowest form found, whatever its form in a real solid, liquid or vapour. Molecules are chosen to fill series, and some have never been made.", "series": ["Loss of py from M(CO)5(py) as a neutral molecule, in the gas", "Loss of L from Mo(CO)5L as a neutral molecule, in the gas"], "method": {"program": "The DFT code, in Gaussian basis sets, with all electrons and scalar relativity (X2C).", "structures": "Shapes, conformers and spins were searched with the learned potential OrbMol-v2. The lowest few of each spin were then relaxed in PBE0-D3(BJ), which also gave the harmonic vibrations. That used x2c-TZVPPall on C and H, and the energies' basis on other atoms.", "energies": "Single points on those structures, each with a search for lower electronic states, in x2c-TZVPPall (quadruple zeta from K on) with added diffuse functions, and with no counterpoise correction. Open shells are unrestricted, and so is a singlet where that lowers it. Each species has the spin that is lowest in ωB97M-V, which is the main method. ωB97M(2) is a double hybrid. Its second-order term can fail badly for a partly filled d shell, above all in the first row.", "CCSD(T)": "On restricted Hartree–Fock orbitals, in x2c-TZVPPall, plus MP2's change on going to x2c-QZVPPall with added diffuse functions. Hf to Hg instead have cc-pwCVTZ-PP and cc-pwCVQZ-PP, with core potentials. The valence is correlated, with any shells just under it, and the rest is frozen. It isn't extrapolated to a complete basis.", "thermal_terms": "An ideal gas at 1 bar, of rigid rotors with PBE0-D3(BJ)'s unscaled harmonic vibrations. The entropy of modes under about 100 cm⁻¹ is damped by Grimme's formula. Only one conformer counts, so entropies and free energies of floppy molecules are rough. All the methods share these terms, and the spin–orbit shift.", "charges_and_bond_orders": "Intrinsic charges and spin populations come from the DFT code's own form of intrinsic atomic orbitals, and bond orders are Wiberg–Mayer indices in similar orbitals.", "spin_orbit_coupling": "Its shift is that of self-consistent two-component PBE0, in a triple-zeta basis with spin–orbit core potentials on heavy atoms. A light degenerate radical has its first-order lowering instead, and a free F, Cl or Br atom has its hydride's shift plus that lowering (an atom's from the DFT code's built-in PBE atom)."}, "check_against_measurements": "On 25 measured binding enthalpies of neutral ligands (mostly CO on transition metals, and amines and ethers on group 13), ωB97M-V is off by a mean of 13 kJ/mol (12%), and misses the marks that were set beforehand. Its changes between like molecules are 52% off, and 23 of the 27 clear ones have the right sign. The other methods' mean errors are PBE0-D3(BJ) 14% (a miss), r²SCAN-D4 17% (a miss), ωB97M(2) 27% (a miss), CCSD(T) 9.9% on 18. CCSD(T)'s leaves out 2 cases with a free Cu atom or opposed spins, withheld by a rule made after this check showed that such values can be far off.", "check_of_the_search": "Of 139 random reactions that were searched again, with 2.5 times the effort and other random starts, 0 of 263 species and 2 of 32 saddles came out over 4 kJ/mol lower. The largest fall in a barrier was 41 kJ/mol (13%). The reaction enthalpies moved by a mean of 0.1 kJ/mol (0.04%). That leaves out 1 whose repeat hadn't ended.", "products_less_reactants": {"enthalpy_at_298_K_kJ_per_mol": {"ωB97M-V": 131.7, "PBE0-D3(BJ)": 137.3, "r²SCAN-D4": 139.0, "ωB97M(2)": 146.7, "CCSD(T)": 144.3}, "agreement": "The 5 values agree on its sign. They span 15 kJ/mol, or 11% of ωB97M-V's.", "its_parts_kJ_per_mol": {"ωB97M-V electronic energy": 138.6, "spin–orbit shift": -0.1, "PBE0-D3(BJ) zero-point energy": -5.5, "heating to 298 K": -1.3}, "PBE0-D3(BJ)_entropy_at_298_K_J_per_mol_K": 168, "ωB97M-V_Gibbs_energy_at_1_bar_kJ_per_mol": {"298 K": 82, "500 K": 45, "700 K": 8}, "D3(BJ)_dispersion's_part_of_PBE0's_value_kJ_per_mol": 22.6}, "the_broken_bond_in_PBE0-D3(BJ)": {"ligand": "py", "distances_Å": {"Mo–N": 2.294}, "bond_order": 0.3, "relaxed_force_constant_N_per_m": 113, "ligand's_intrinsic_charge_e": 0.17, "ligand's_Bader_charge_e": 0.07, "electronic_energy_to_part_the_unrelaxed_fragments_kJ_per_mol": 148, "their_relaxation_afterwards_kJ_per_mol": {"the rest": -3, "the ligand": -1}}, "ceilings_on_the_rate": {"method": "A rough ceiling, as no path was searched: the equilibrium constant, times the rate at which the two products would rejoin if every collision of hard spheres 5 Å across did so, and at most kT/h. A barrier to rejoining, a change of spin or the need to line up makes the real rate lower, perhaps by powers of ten. It's the forward rate alone, in the high-pressure limit, so a small molecule at a reactor's pressure can be far slower, and a surface far faster. The rates aren't checked against measurements, and an error of 10 kJ/mol changes one 8-fold at 300 °C. The methods share their entropies, whose error can be tenfold too, and isn't in the spread.", "200 °C": {"log10_of_the_rate_per_s": {"ωB97M-V": 4.2, "PBE0-D3(BJ)": 3.6, "r²SCAN-D4": 3.4, "ωB97M(2)": 2.6, "CCSD(T)": 2.8}, "spread_across_methods_in_powers_of_ten": 1.7, "in_ωB97M-V": {"set_by": "the products' parting", "ΔH_kJ_per_mol": 129, "log10_of_the_prefactor_of_exp(−ΔH/RT)_per_s": 18.5}}, "300 °C": {"log10_of_the_rate_per_s": {"ωB97M-V": 6.8, "PBE0-D3(BJ)": 6.3, "r²SCAN-D4": 6.1, "ωB97M(2)": 5.4, "CCSD(T)": 5.6}, "spread_across_methods_in_powers_of_ten": 1.4, "in_ωB97M-V": {"set_by": "the products' parting", "ΔH_kJ_per_mol": 128, "log10_of_the_prefactor_of_exp(−ΔH/RT)_per_s": 18.4}}, "400 °C": {"log10_of_the_rate_per_s": {"ωB97M-V": 8.6, "PBE0-D3(BJ)": 8.2, "r²SCAN-D4": 8.0, "ωB97M(2)": 7.4, "CCSD(T)": 7.6}, "spread_across_methods_in_powers_of_ten": 1.2, "in_ωB97M-V": {"set_by": "the products' parting", "ΔH_kJ_per_mol": 126, "log10_of_the_prefactor_of_exp(−ΔH/RT)_per_s": 18.4}}}, "species": [{"species": "Mo(CO)5(py)", "name": "pentacarbonyl(pyridine)molybdenum", "formula": "C10H5MoNO5", "spin": "singlet", "spins_tried": ["singlet", "triplet", "quintet"], "starts_relaxed": {"by the learned potential": 38, "by DFT, until clearly higher": 4}, "in_PBE0-D3(BJ)": {"bonds_to_the_centre": [{"ligand": "CO", "count": 1, "distances_Å": {"Mo–C": 1.973}, "bond_order": 1.04, "relaxed_force_constant_N_per_m": 286, "ligand's_intrinsic_charge_e": -0.1}, {"ligand": "CO", "count": 4, "distances_Å": {"Mo–C": 2.04}, "bond_order": 0.83, "relaxed_force_constant_N_per_m": 204, "ligand's_intrinsic_charge_e": -0.08}, {"ligand": "py", "count": 1, "distances_Å": {"Mo–N": 2.294}, "bond_order": 0.3, "relaxed_force_constant_N_per_m": 113, "ligand's_intrinsic_charge_e": 0.17}], "angles_degrees": {"C–Mo–C": [88, 90, 177], "C–Mo–N": [92, 180]}, "centre's_charge_e": {"intrinsic": 0.25, "Bader": 1.35}, "dipole_moment_D": 7.64, "highest_filled_level_eV": -6.15, "orbital_gap_eV": 4.1, "zero_point_energy_kJ_per_mol": 348.7, "entropy_at_298_K_J_per_mol_K": 555, "strongest_harmonic_infrared_bands_[cm⁻¹,km/mol]": [[391, 96], [624, 130], [2040, 1092], [2053, 4427], [2172, 177]], "atoms_Å": "Mo 0.000 0.000 0.000; C 1.851 0.318 -0.603; O 2.927 0.503 -0.954; C -0.380 -0.863 -1.809; O -0.542 -1.334 -2.835; C 0.488 0.881 1.774; O 0.811 1.380 2.748; C 0.609 -1.809 0.720; O 0.999 -2.809 1.106; C -0.498 1.828 -0.756; O -0.725 2.856 -1.196; C -3.196 -0.100 -0.090; C -4.507 -0.307 0.293; C -4.764 -0.818 1.554; C -3.690 -1.100 2.380; C -2.410 -0.863 1.918; N -2.152 -0.370 0.702; H -2.960 0.298 -1.069; H -5.307 -0.068 -0.395; H -5.780 -0.992 1.885; H -3.832 -1.500 3.375; H -1.549 -1.072 2.539"}}, {"species": "Mo(CO)5", "name": "pentacarbonylmolybdenum", "formula": "C5MoO5", "spin": "singlet", "spins_tried": ["singlet", "triplet", "quintet"], "starts_relaxed": {"by the learned potential": 42, "by DFT, until clearly higher": 4}, "in_PBE0-D3(BJ)": {"bonds_to_the_centre": [{"ligand": "CO", "count": 4, "distances_Å": {"Mo–C": 2.046}, "bond_order": 0.82, "relaxed_force_constant_N_per_m": 198, "ligand's_intrinsic_charge_e": -0.05}, {"ligand": "CO", "count": 1, "distances_Å": {"Mo–C": 1.924}, "bond_order": 1.24, "relaxed_force_constant_N_per_m": 331, "ligand's_intrinsic_charge_e": -0.04}], "angles_degrees": {"C–Mo–C": [88, 90, 177]}, "centre's_charge_e": {"intrinsic": 0.24, "Bader": 1.26}, "dipole_moment_D": 2.69, "highest_filled_level_eV": -7.0, "orbital_gap_eV": 3.77, "zero_point_energy_kJ_per_mol": 109.0, "entropy_at_298_K_J_per_mol_K": 441, "strongest_harmonic_infrared_bands_[cm⁻¹,km/mol]": [[390, 134], [609, 67], [637, 66], [2043, 948], [2081, 4539]], "atoms_Å": "Mo 0.000 0.000 0.000; C 1.717 0.763 -0.808; O 2.634 1.202 -1.319; C -0.893 0.400 -1.657; O -1.426 0.639 -2.645; C -1.771 -0.740 0.709; O -2.786 -1.134 1.038; C -0.516 1.865 0.662; O -0.837 2.914 0.965; C 0.463 -1.842 -0.761; O 0.684 -2.846 -1.246"}}, {"species": "pyridine", "name": "pyridine", "formula": "C5H5N", "smiles": "c1ccncc1", "spin": "singlet"}], "run_times": ["search over shapes, conformers and spins, with the learned potential OrbMol-v2, 3 runs (11 to 22 atoms): 12 to 198 s each on 4 vCPUs (AMD EPYC, Intel Xeon).", "PBE0-D3(BJ) relaxations and vibrations, in the DFT code (22 atoms): 1,196 s on 16 vCPUs (AMD EPYC).", "single points in four functionals, with PBE0's charges and bond orders, in the DFT code (22 atoms): 149 s on 16 vCPUs (AMD EPYC).", "PBE0-D3(BJ) relaxations and vibrations, in the DFT code (11 atoms): 749 s on 8 vCPUs (AMD EPYC).", "single points in four functionals, with PBE0's charges and bond orders, in the DFT code (11 atoms): 157 s on 8 vCPUs (AMD EPYC).", "PBE0-D3(BJ) relaxations and vibrations, in the DFT code (11 atoms): 23 s on 4 vCPUs (AMD EPYC).", "single points in four functionals, with PBE0's charges and bond orders, in the DFT code (11 atoms): 44 s on 4 vCPUs (AMD EPYC).", "PBE0 single points without and with spin–orbit coupling, in the DFT code (22 atoms): 23 s on 8 vCPUs (AMD EPYC).", "CCSD(T) in a triple-zeta basis, and MP2 in a quadruple-zeta one, in the DFT code (22 atoms): 75 s on one H200.", "PBE0 single points without and with spin–orbit coupling, in the DFT code, 2 runs (11 atoms): 5 to 14 s each on 4 vCPUs (AMD EPYC).", "CCSD(T) in a triple-zeta basis, and MP2 in a quadruple-zeta one, in the DFT code, 2 runs (11 atoms): 17 to 331 s each on 16 vCPUs (AMD EPYC).", "PBE0-D3(BJ) single points of the two unrelaxed fragments, in the DFT code (11 atoms): 11 s on 8 vCPUs (AMD EPYC)."]}